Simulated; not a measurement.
{"material": "amorphous Zn₅₄Hf₁₉In₁₆Ge₁₁ oxide", "family": "amorphous oxide semiconductors", "design": {"base": "Zn", "second": "In", "second_percent": 16, "third": "Ge", "third_percent": 11, "fourth": "Hf", "fourth_percent": 19}, "nominal_atomic_percent": {"Ge": 4.62, "Hf": 7.98, "In": 6.72, "O": 57.98, "Zn": 22.69}, "method": "One cell of this glass, which learned potentials quenched from the melt and DFT then relaxed. One cell's values scatter about the glass's. Springs kept the hot anions from pairing. So fast a quench leaves more disorder than a real glass has, and the composition may really crystallise or unmix. VASP then calculated the cells in r²SCAN+rVV10 at one k-point, without spin. A cell counts as relaxed if no force is over 0.15 eV/Å. A learned potential proposes how the ions follow a strain or a field, and directions in which it slides are pinned. That can leave one cell's modulus a fifth too high. The moduli are Voigt's averages, an upper bound. Neighbours are counted within 1.32 times the cation's usual distance to its three nearest anions, and their means are over the cations. The mean bond length averages each kind of bond's median. The formation energy is from the elements' crystals and molecules, whose runs had their own cutoff and k-meshes, with no correction. The electrons' responses are plain r²SCAN's. ε∞ is from our DFT code, by perturbation theory on a 3×3×3 mesh, with the cells as VASP had relaxed them. The ions' part of κ is VASP's, with Born charges from a finite field at one k-point. The spectrum is VASP's, of independent electrons on a 3×3×3 mesh, with the empty bands raised by HSE06's shift. Tauc's line is fitted where α is 30,000 to 200,000 per cm, and no gap is given where it ends well below the cells' lowest transitions. The index is at 633 nm, from our DFT code's ε∞, with that spectrum's dispersion.", "check_against_measurements": {"summary": "Against measurements on dense films and bulk glasses of oxides and oxynitrides, this method's mean error, and its root-mean-square error in a change, were: density 1% low and 5% (45 cases); Young's modulus 18% low and 21% (29 cases); index 1% high and 3% (34 cases); dielectric constant κ 3% low and 37% (76 cases); Tauc gap 13% low and 23% (31 cases, and 1 with no value). Over amorphous materials of all sorts, they were 1% high and 2% for 50 bond lengths, and 1% high and 13% for 53 coordination numbers. No formation energy or thermal conductivity was compared. Those cases had ε∞ from VASP's finite field at one k-point, so the index and κ with our DFT code's ε∞ haven't been compared with measurements.", "properties": {"density": {"bar": "met", "least_change_taken_as_resolved": "12%"}, "Young's modulus": {"bar": "missed, with an error in a change of 21% (23% among films), against a bar of 11% and 64% for predicting no change", "least_change_taken_as_resolved": "26%"}, "refractive index": {"bar": "missed, with an error in a change of 4.1% among films, against a bar of 3.5% and 19% for predicting no change", "least_change_taken_as_resolved": "7%"}, "dielectric constant κ": {"bar": "missed, with an error in a change of 37% (45% among films), against a bar of 15% and 90% for predicting no change", "least_change_taken_as_resolved": "57%"}, "mean bond length": {"bar": "missed, with an error in a change of 2.7% among films, against a bar of 2% and 22% for predicting no change", "least_change_taken_as_resolved": "4%"}, "mean coordination number": {"bar": "missed, with an error in a change of 13% (15% among films), against a bar of 10% and 69% for predicting no change", "least_change_taken_as_resolved": "17%"}}}, "atoms_in_the_cell": {"Ge": 5, "Hf": 8, "In": 6, "O": 58, "Zn": 23}, "density_g_per_cm3": 6.473, "youngs_modulus_gpa": 90.235, "mean_coordination": 4.762, "mean_bond_length_angstrom": 2.012, "formation_energy_ev_per_atom": -2.118, "static_dielectric_constant": 16.35, "refractive_index": 2.042, "bulk_modulus_gpa": 80.343, "shear_modulus_gpa": 34.367, "electronic_dielectric_constant": 4.014, "hse06_gap_between_levels_at_gamma_ev": 2.812, "failures": [], "structure_from_the_learned_potential": {"cubic_cell_side_angstrom": 10.909, "positions_angstrom": {"Ge": [[0.259, 9.849, 2.637], [1.04, 2.985, 8.039], [6.219, 10.479, 1.643], [4.834, 0.058, 4.505], [2.285, 2.29, 0.189]], "Hf": [[7.067, 1.921, 6.86], [8.129, 5.664, 3.862], [5.796, 9.66, 7.108], [3.165, 5.228, 3.501], [1.761, 1.737, 3.38], [10.479, 0.709, 5.608], [8.288, 9.337, 4.479], [8.165, 6.149, 0.618]], "In": [[7.904, 3.527, 9.68], [7.549, 8.776, 10.369], [10.693, 4.055, 0.587], [2.273, 6.905, 0.041], [4.457, 3.187, 8.562], [5.297, 5.924, 6.538]], "O": [[1.527, 6.764, 8.991], [9.471, 5.099, 10.075], [0.755, 8.189, 2.651], [5.158, 5.103, 8.413], [10.454, 10.404, 1.187], [6.929, 6.759, 10.121], [4.366, 4.173, 2.341], [8.693, 1.687, 5.632], [9.706, 6.692, 7.193], [6.895, 8.555, 5.686], [7.356, 8.647, 8.266], [7.047, 6.459, 2.351], [4.826, 10.155, 2.955], [3.676, 3.283, 10.523], [2.692, 2.85, 7.457], [4.301, 6.462, 0.197], [4.125, 9.894, 5.721], [6.289, 0.291, 5.475], [4.604, 7.716, 7.578], [6.142, 8.751, 1.018], [1.55, 0.734, 5.282], [3.695, 7.116, 3.053], [9.594, 9.821, 6.298], [2.054, 8.992, 0.098], [3.941, 1.565, 4.214], [1.33, 6.01, 4.122], [9.489, 5.352, 2.088], [0.131, 1.523, 7.552], [1.289, 5.528, 1.201], [4.784, 10.377, 8.641], [0.322, 4.383, 7.237], [1.834, 10.591, 2.858], [10.18, 10.213, 4.025], [6.363, 1.39, 2.067], [2.109, 0.838, 10.123], [9.02, 2.536, 0.351], [7.523, 10.006, 2.871], [1.003, 2.64, 1.456], [7.237, 0.206, 7.807], [1.996, 9.77, 8.111], [9.702, 4.65, 4.866], [7.587, 3.758, 3.401], [4.771, 10.83, 0.43], [10.71, 1.922, 3.887], [6.285, 2.275, 9.092], [6.891, 4.347, 0.428], [2.124, 3.495, 4.338], [9.329, 7.802, 0.185], [1.003, 3.246, 9.79], [9.979, 10.345, 9.526], [9.17, 7.527, 4.333], [7.229, 5.793, 5.765], [5.304, 2.778, 6.591], [3.101, 1.606, 1.703], [7.43, 10.791, 0.071], [8.203, 3.461, 7.662], [1.569, 8.296, 5.827], [4.021, 5.062, 5.249]], "Zn": [[10.597, 7.855, 5.843], [8.834, 10.04, 8.038], [10.732, 5.962, 8.717], [3.64, 3.004, 5.642], [3.22, 10.105, 9.717], [9.083, 2.87, 4.11], [0.126, 6.377, 2.604], [5.244, 7.364, 1.904], [5.165, 6.798, 9.362], [3.232, 10.427, 1.502], [7.914, 7.345, 6.919], [10.896, 8.998, 10.771], [9.253, 0.616, 0.174], [7.506, 2.881, 1.684], [0.696, 4.57, 5.251], [0.749, 0.144, 8.874], [2.284, 10.188, 6.253], [5.882, 0.558, 9.855], [9.142, 4.781, 6.717], [2.201, 7.91, 4.047], [4.763, 2.3, 2.423], [4.902, 4.602, 0.526], [2.448, 7.876, 7.678]]}}, "structure_relaxed_by_dft": {"cubic_cell_side_angstrom": 10.801, "positions_angstrom": {"Ge": [[0.354, 9.724, 2.586], [1.016, 2.951, 7.998], [6.225, 10.344, 1.561], [4.755, 0.032, 4.395], [2.264, 2.261, 0.174]], "Hf": [[6.972, 1.938, 6.762], [7.955, 5.495, 3.903], [5.687, 9.575, 6.986], [2.88, 5.216, 3.257], [1.76, 1.667, 3.331], [10.367, 0.658, 5.547], [8.262, 9.154, 4.385], [8.052, 6.115, 0.68]], "In": [[7.848, 3.537, 9.593], [7.618, 8.694, 10.21], [10.598, 4.032, 0.697], [2.273, 6.88, 0.28], [4.384, 3.153, 8.444], [5.09, 5.876, 6.411]], "O": [[1.459, 6.785, 9.12], [9.405, 5.065, 10.055], [0.8, 8.053, 2.427], [4.982, 5.102, 8.299], [10.573, 10.424, 1.133], [6.969, 6.654, 9.923], [4.245, 4.141, 2.31], [8.598, 1.63, 5.562], [9.591, 6.642, 7.154], [6.823, 8.453, 5.564], [7.206, 8.587, 8.158], [6.932, 6.369, 2.409], [4.837, 9.989, 2.857], [3.668, 3.241, 10.421], [2.639, 2.824, 7.339], [4.298, 6.438, 0.206], [4.04, 9.687, 5.54], [6.154, 0.32, 5.433], [4.521, 7.708, 7.522], [6.258, 8.586, 1.005], [1.543, 0.802, 5.3], [3.56, 7.099, 2.911], [9.46, 9.676, 6.192], [2.164, 8.962, 0.151], [3.877, 1.553, 4.133], [1.194, 6.095, 4.253], [9.368, 5.224, 2.096], [0.05, 1.518, 7.514], [1.444, 5.405, 1.496], [4.638, 10.554, 8.332], [0.329, 4.389, 7.231], [1.949, 10.354, 3.005], [10.167, 9.976, 3.992], [6.258, 1.352, 1.971], [2.073, 0.873, 9.927], [8.96, 2.512, 0.356], [7.551, 9.966, 2.807], [1.022, 2.597, 1.483], [7.15, 0.235, 7.742], [1.947, 9.666, 8.085], [9.59, 4.536, 4.823], [7.424, 3.622, 3.406], [4.771, 10.576, 0.29], [10.572, 1.745, 3.761], [6.232, 2.317, 8.969], [6.832, 4.319, 0.457], [2.003, 3.48, 4.212], [9.31, 7.722, 0.285], [1.004, 3.269, 9.748], [9.832, 10.128, 9.451], [9.136, 7.324, 4.207], [7.079, 5.714, 5.751], [5.256, 2.89, 6.451], [3.076, 1.462, 1.634], [7.409, 10.695, 0.035], [8.164, 3.41, 7.588], [1.573, 8.262, 5.833], [3.81, 5.118, 5.075]], "Zn": [[10.563, 7.645, 5.753], [8.73, 9.967, 7.909], [10.603, 5.949, 8.72], [3.588, 3.091, 5.498], [3.256, 10.08, 9.587], [9.007, 2.772, 4.007], [10.714, 6.409, 2.809], [5.193, 7.323, 1.914], [5.157, 6.769, 9.266], [3.235, 10.201, 1.463], [7.776, 7.248, 6.88], [0.09, 8.871, 10.67], [9.217, 0.607, 0.22], [7.438, 2.806, 1.653], [0.706, 4.549, 5.281], [0.677, 0.123, 8.806], [2.294, 10.146, 6.261], [5.886, 0.561, 9.663], [9.093, 4.74, 6.688], [2.251, 7.947, 4.064], [4.696, 2.299, 2.359], [4.861, 4.575, 0.512], [2.388, 7.793, 7.7]]}}, "run_times": ["r²SCAN response to a field in our DFT code, 4 runs (98 to 102 atoms): 32 to 39 s each on one H100."]}